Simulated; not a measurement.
{"formula": "MgTe", "space_group": "P6_3mc", "property": "point defect", "of": {"defect": "Sb on Te's site"}, "method": {"name": "DD-RSH-CAM supercell at one k-point, with the atoms held where r²SCAN+rVV10 left them after a search in PBEsol, and corrected for its size", "program": "VASP 6.6.1, with our DFT code for the band gap and the permittivities, and pydefect 0.10.1 for the correction", "known_error": "Four deep acceptors' levels were 0.4 to 1.2 eV deeper than measured."}, "notes": ["Charges from +3 to −1 were calculated, in a supercell of 48 atoms whose images lie 11.8 Å apart. There, at one mean-value k-point, away from Γ, VASP relaxed 17 defect structures with PBEsol, and then, with r²SCAN+rVV10, the best at each charge that the defect held. A relaxation stops, often at its first step in the second functional, once it is predicted to gain under 4 meV more in the first or 8 meV in the second, and that gain is counted. One that runs out of steps may have up to 50 meV left. The size correction (after Kumagai and Oba) uses a static permittivity of 7.1 to 7.5 by axis.", "The remaining notes are on the crystal's structure and ground state.", "The gap in r²SCAN+rVV10 is typically 20 to 30% too narrow, by our tests.", "With spin–orbit coupling a gap in r²SCAN+rVV10 is usually too narrow, so it needn't be nearer the real one than the gap without."], "caution": "Some of these results are doubtful; see the notes after them.", "structure": {"cell": {"a": 4.559, "c": 7.426}, "sites": [["Mg", "2b", "1/3", "2/3", 0], ["Te", "2b", "1/3", "2/3", 0.3762]], "relaxed_in": "r²SCAN+rVV10", "starting_structure": "a measured one from the Crystallography Open Database"}, "values": {"host_band_gap_eV": 4.08, "stable_charges": [3, 1, 0, -1], "further_charges_may_be_stable": true, "transition_levels": [{"charges": "+3/+1", "above_valence_band_eV": 0.51, "below_conduction_band_eV": 3.57}, {"charges": "+1/0", "above_valence_band_eV": 1.03, "below_conduction_band_eV": 3.05}, {"charges": "0/-1", "above_valence_band_eV": 1.28, "below_conduction_band_eV": 2.8}]}, "ground_state": {"method": "r²SCAN+rVV10", "program": "our DFT code", "energy_above_hull_meV_per_atom": 0, "magnetic_order": "none"}, "notes_on_the_results": {"notes": ["VASP then ran DD-RSH-CAM on five of the defect's structures and on the perfect cell, with the atoms held. Those are the states that were stable in r²SCAN or might become so, and the hybrid hasn't tested any other charge. The valence-band top is the perfect cell's highest level, moved by r²SCAN's step from its k-point to the true top, and the gap of 4.1 eV is DD-RSH-CAM's by our DFT code. These values leave out spin–orbit coupling, which narrows the ground state's gap by 0.26 eV. DD-RSH-CAM's share of exact exchange falls from 100% at short range to 20% at long range, which is the inverse of the crystal's electronic permittivity, and is half way between at 0.4 Å.", "As the Fermi level rises through the gap, the defect's charge goes from +3 to +1, then 0, then −1. (+3/+1) lies 0.51 eV above the valence-band top and 3.57 eV below the conduction-band bottom. It takes more than one electron at once, but there the charge +2 lies 0.08 eV higher, so near that a negative U isn't shown. (+1/0) lies 1.03 eV above the valence-band top and 3.05 eV below the conduction-band bottom. (0/−1) lies 1.28 eV above the valence-band top and 2.80 eV below the conduction-band bottom.", "Counting from the valence-band top, the study from r²SCAN+rVV10's energies, in HSE06's gap of 3.4 eV, has (+3/+2) at 0.19 eV; (+2/+1) at 0.25 eV; (+1/0) at 0.57 eV; (0/−1) at 1.17 eV. That puts (+3/+2) 3.18 eV, (+2/+1) 3.13 eV, (+1/0) 2.80 eV and (0/−1) 2.20 eV below HSE06's conduction-band bottom.", "At a charge of −1, it has 4 Mg at 2.71 Å, where Te had 4 Mg at 2.79 Å. At a charge of 0, with one unpaired electron and 65% of the atoms' spin on one Sb, it has 4 Mg at 2.76 to 2.87 Å, where Te had 4 Mg at 2.79 Å. At a charge of +1, it has 3 Mg at 2.71 to 2.85 Å and 1 Te at 2.98 Å, where Te had 4 Mg at 2.79 Å, and lies 1.0 Å off the site, and 2 Mg atoms have moved 1.4 Å off their sites. At a charge of +3, it has 4 Te at 2.95 to 3.59 Å and 3 Mg at 2.97 to 3.41 Å, where Te had 4 Mg at 2.79 Å, and lies 2.6 Å off the site, and one Mg atom has moved 1.5 Å away from the defect's site.", "At a charge of +3 it has moved so far that it is really an interstitial beside a vacancy. Only the nearest neighbours are listed, so longer bonds may be left out."]}, "run_times": {"this_property": ["Our DFT code, r²SCAN DFPT permittivity and Born charges with their ground state (4 atoms, 75 k-points, 600-point k-mesh for the field's response in a reduced basis): 2.5 min on 4 vCPUs (Intel Xeon).", "Our DFT code, RPA@r²SCAN dielectric matrix at one q-point with its ground state (4 atoms, 2×2×2 k-mesh, 1,200 empty bands, 150 eV screening cutoff): 8 s on 16 vCPUs (AMD EPYC).", "Our DFT code, DD-RSH-CAM single point (4 atoms, 48 k-points): 7 s on 16 vCPUs (AMD EPYC).", "Our DFT code, DD-RSH-CAM's screened stand-in single point with band energies (4 atoms, 48 k-points, bands at 3 k-points): 31 s on 16 vCPUs (Intel Xeon).", "Our DFT code, r²SCAN single point, 2 runs (4 atoms): 2 s (75 k-points) and 3 s (320 k-points) on 4 vCPUs (AMD EPYC).", "Our DFT code, r²SCAN single point with band energies, 3 runs (4 atoms): from 2 s (75 k-points, bands at 3 k-points) to 5 s (75 k-points, bands at 60 k-points) on 4 vCPUs (AMD EPYC), summing to 10 s.", "Our DFT code, HSE06 single point with band energies (4 atoms, 48 k-points, bands at 3 k-points): 14 s on 16 vCPUs (Intel Xeon).", "Our DFT code, r²SCAN DFPT Γ-point phonons, permittivity and Born charges with their ground state (4 atoms, 75 k-points, 600-point k-mesh for the field's response in a reduced basis): 68 s on 4 vCPUs (AMD EPYC).", "pydefect, finite-size charge corrections, 22 runs: 2 to 3 s each on 4 vCPUs, summing to 49 s.", "Its runs, timed or not, include those on the perfect crystal, and the semilocal search for the defect's structures."]}}